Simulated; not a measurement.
{"series": "The intrinsic stacking fault on (1 1 1) in fcc Ru, by biaxial strain", "what_changes": "the biaxial strain", "about": "These values are gathered from the members' own records, and the series may have further members that aren't given here. A pair of members is compared in the methods that have both. The methods disagree on it if two put it in opposite orders, each by more than any stated margin, and it's otherwise too close to tell if one is within that margin. Signs are counted likewise. A percentage is null where the mean size is within the margin. Agreement between methods doesn't show that they're right.", "quantities": [{"quantity": "the fault's energy, in mJ/m²", "methods_and_checks": [{"for": ["−2% of biaxial strain", "+2% of biaxial strain"], "about": "r²SCAN relaxed a member in the DFT code, with plane waves and PAW, and any other functional is a single point on that structure, scaled to its own volume but for HSE06 and TASK. The strain lies in the fault's plane, and the crystal is free along the normal. Against measured intrinsic faults in eight fcc metals, three of them from compilations, the median error was 7% (11 mJ/m²) in r²SCAN, 9% in PBEsol and 21% in RPBE. Other stackings weren't checked, nor any hcp metal but Co. The effect of strain or of carriers hasn't been checked against measurements."}, {"for": ["none"], "about": "r²SCAN relaxed a member in the DFT code, with plane waves and PAW, and any other functional is a single point on that structure, scaled to its own volume but for HSE06 and TASK. Against measured intrinsic faults in eight fcc metals, three of them from compilations, the median error was 7% (11 mJ/m²) in r²SCAN, 9% in PBEsol and 21% in RPBE. Other stackings weren't checked, nor any hcp metal but Co."}], "members": [{"member": "−2% of biaxial strain", "r2SCAN": -458.0, "PBEsol": -435.0, "RPBE": -402.0, "LDA": -443.0}, {"member": "none", "r2SCAN": -611.0, "PBEsol": -586.0, "RPBE": -535.0, "LDA": -602.0}, {"member": "+2% of biaxial strain", "r2SCAN": -747.0, "PBEsol": -720.0, "RPBE": -653.0, "LDA": -744.0}], "agreement": {"margin": 2.0, "all methods": {"on_each_member's_sign": {"agree": 3, "disagree": 0}, "on_each_pair's_order": {"agree": 3, "disagree": 0}}, "PBEsol against r2SCAN": {"on_each_member's_sign": {"agree": 3, "disagree": 0}, "on_each_pair's_order": {"agree": 3, "disagree": 0}, "mean_difference": 25.0, "mean_absolute_difference_as_percent_of_the_mean_size": 4.1, "mean_absolute_difference_in_changes_between_members_as_percent_of_their_mean_size": 1.4}, "RPBE against r2SCAN": {"on_each_member's_sign": {"agree": 3, "disagree": 0}, "on_each_pair's_order": {"agree": 3, "disagree": 0}, "mean_difference": 75.3, "mean_absolute_difference_as_percent_of_the_mean_size": 12.4, "mean_absolute_difference_in_changes_between_members_as_percent_of_their_mean_size": 13.1}, "LDA against r2SCAN": {"on_each_member's_sign": {"agree": 3, "disagree": 0}, "on_each_pair's_order": {"agree": 3, "disagree": 0}, "mean_difference": 9.0, "mean_absolute_difference_as_percent_of_the_mean_size": 1.5, "mean_absolute_difference_in_changes_between_members_as_percent_of_their_mean_size": 4.2}}}]}